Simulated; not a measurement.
{"formula": "TiTa(PO4)3", "space_group": "R3c", "property": "dielectric response", "method": {"name": "r²SCAN perturbation theory, at 0 K", "program": "dft", "known_error": "In our tests against measurements, in r²SCAN, electronic permittivities under 5, in transition metals' compounds, were typically 10% off (4 crystals), and static ones under 20 were 4% off (85, mostly measured at room temperature)."}, "notes": ["The indices and the reflectance, at normal incidence, hold well below the gap and above the vibrations, and the polarisability is by Clausius and Mossotti's relation. A single permittivity is a mean over directions, and the single index and the reflectance follow from the mean electronic permittivity. The principal indices are listed lowest first, and the birefringence is their spread.", "Tensors have x along a and y in the plane of a and b, and a Born tensor is that of the atom at its site's listed position, with a row for each direction of the field. An element's sites are numbered in the structure's order.", "The listed frequencies are harmonic, at Γ and transverse, with each degenerate set given once. Stability away from Γ wasn't calculated.", "The static permittivity is for a cell that keeps its shape, so it leaves out any part from a piezoelectric strain.", "The values leave out spin–orbit coupling.", "The remaining notes are on the crystal's structure and ground state.", "In a wide-gap oxide of Ti, V, Nb, Ta, Mo or W, the gap in r²SCAN is typically 0 to 15% below the measured edge of absorption, by our tests."], "values": {"static_permittivity": 11.5, "electronic_permittivity": 3.33, "ionic_permittivity": 8.2, "refractive_index": 1.83, "principal_refractive_indices": [1.798, 1.839, 1.839], "birefringence": 0.041, "reflectance_below_the_gap": 0.085, "electronic_polarisability_Å3_per_formula_unit": 24.7, "static_permittivity_tensor": [[11.7, 0, 0], [0, 11.7, 0], [0, 0, 11.1]], "electronic_permittivity_tensor": [[3.38, 0, 0], [0, 3.38, 0], [0, 0, 3.23]], "born_charges_e": [{"site": "Ti", "mean": 6.13, "tensor": [[6.19, -0.2, 0], [0.2, 6.19, 0], [0, 0, 6.02]]}, {"site": "Ta", "mean": 6.97, "tensor": [[7.07, 0.28, 0], [-0.28, 7.07, 0], [0, 0, 6.78]]}, {"site": "P", "mean": 4.91, "tensor": [[4.85, -0.27, 0.49], [-0.24, 5.3, 0.32], [1.27, 0.8, 4.57]]}, {"site": "O1", "mean": -2.19, "tensor": [[-1.53, 0.72, 0.71], [0.72, -2.45, -1.44], [0.55, -1.33, -2.58]]}, {"site": "O2", "mean": -2.45, "tensor": [[-1.59, 1.12, 0.56], [1.15, -3.97, -1.27], [0.79, -1.56, -1.78]]}, {"site": "O3", "mean": -2.25, "tensor": [[-1.62, -0.81, -0.83], [-0.79, -2.46, -1.49], [-0.64, -1.36, -2.68]]}, {"site": "O4", "mean": -2.39, "tensor": [[-1.5, -0.99, -0.52], [-1.04, -3.88, -1.27], [-0.73, -1.54, -1.79]]}], "infrared_active_frequencies_cm-1": [41, 114, 122, 132, 140, 152, 153, 164, 183, 185, 212, 231, 248, 269, 270, 278, 307, 308, 319, 324, 330, 357, 377, 410, 416, 421, 440, 443, 544, 563, 565, 582, 595, 600, 629, 631, 659, 945, 954, 963, 1003, 1017, 1052, 1055, 1059, 1094, 1097, 1129, 1239], "permittivity_that_each_adds": [0.0, 0.01, 0.02, 0.0, 0.17, 0.0, 0.1, 0.0, 0.01, 0.02, 0.04, 0.25, 0.1, 0.24, 0.93, 0.51, 1.59, 0.33, 0.03, 0.76, 1.52, 0.04, 0.01, 0.0, 0.0, 0.02, 0.0, 0.0, 0.0, 0.01, 0.0, 0.0, 0.01, 0.01, 0.05, 0.0, 0.0, 0.46, 0.23, 0.07, 0.19, 0.03, 0.0, 0.25, 0.16, 0.01, 0.0, 0.0, 0.01], "other_optical_frequencies_cm-1": [41, 137, 180, 208, 251, 289, 320, 382, 447, 456, 564, 591, 663, 1010, 1097, 1227, 1279], "highest_polar_longitudinal_frequency_cm-1": 1270}, "structure": {"cell": {"a": 8.615, "c": 22.071}, "sites": [["Ti", "6a", 0, 0, 0.002], ["Ta", "6a", 0, 0, 0.2195], ["P", "18b", 0.0071, 0.2853, 0.1095], ["O", "18b", 0.0341, 0.1984, 0.054], ["O", "18b", 0.0286, 0.2011, 0.7679], ["O", "18b", 0.1656, 0.4698, 0.8327], ["O", "18b", 0.1692, 0.4693, 0.1195]], "relaxed_in": "r²SCAN", "starting_structure": "a calculated one from the Materials Project"}, "ground_state": {"method": "r²SCAN", "program": "dft", "energy_above_hull_meV_per_atom": 0, "magnetic_order": "none"}, "notes_on_the_results": {"notes": ["Of the 8.20 that the ions add to the mean permittivity, 1.59 comes from the vibration at 307 cm⁻¹ (kinetic energy 77% O and 14% Ti), 1.52 from that at 330 cm⁻¹ (53% Ti and 42% O) and 0.93 from that at 270 cm⁻¹ (69% O, 14% Ti and 12% Ta). The lowest vibration that adds 0.1 or more is at 140 cm⁻¹ (52% Ta, 22% O, 16% P and 10% Ti), and adds 0.17. The polar vibrations' mean frequency, weighted by what each adds and taken over inverse squares, is 305 cm⁻¹. That leaves out those under 140 cm⁻¹, which together add only 0.04.", "The lowest optical vibration's kinetic energy is 97% O, and the highest one's 65% O and 35% P."]}, "run_times": {"this_property": ["r²SCAN DFPT Γ-point phonons, permittivity and Born charges with their ground state (34 atoms, 25 k-points, further k-points of its own for the field's response): 2.6 min on 16 vCPUs (Intel Xeon)."]}}